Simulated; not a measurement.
{"formula": "Pr3UO6Cl3", "space_group": "P6_3/m", "property": "vacancy", "of": {"defect": "O vacancy", "charge": 0}, "method": {"name": "r²SCAN supercell, relaxed in a fixed cell", "program": "our DFT code", "known_error": "In 25 pure metals the vacancy's energy was 0.3 eV from the measured one on average and up to 1.1 eV off, and O's in twelve oxides 0.8 eV and up to 1.9; no alloy or metallic compound was checked, and of magnetic compounds only two oxides, whose O vacancies were 0.3 and 0.9 eV too high."}, "notes": ["It is in a supercell of 78 atoms that repeats every 11.0 Å.", "The 4f electrons of Pr are held in the core, so a vacancy's electrons or holes can't change their number here. If they do in the real crystal, the vacancy takes less energy.", "In the compound the chemical potential of O is at most its element's, and wherever it is lower, the vacancy costs less by as much.", "Only the neutral defect was calculated, though in a crystal with a gap a charged one may cost less.", "The values leave out spin–orbit coupling.", "The remaining notes are on the crystal's structure and ground state.", "Pr is calculated as trivalent, with its 4f electrons held in the core, so their moment and levels are left out. Its PAW file is pslibrary's, regenerated with an added f projector that was set by agreement with VASP.", "Pr's filled 4f level can really lie above the anions' bands, and narrow the gap greatly.", "Where empty 5f levels set the gap, that in r²SCAN can be far narrower than a hybrid functional's, and we haven't tested it against measurement.", "With spin–orbit coupling a gap in r²SCAN is usually too narrow, so it needn't be nearer the real one than the gap without.", "The ground state's values with spin–orbit coupling are our DFT code's without it, plus the changes that VASP finds in r²SCAN, since our DFT code can't add it with our PAW files that hold 4f electrons in the core."], "caution": "The crystal's structure or ground state is in some doubt; see the notes after the results.", "structure": {"cell": {"a": 9.475, "c": 5.587}, "sites": [["Pr", "6h", 0.4042, 0.0908, 0.25], ["U", "2c", "1/3", "2/3", 0.25], ["O", "12i", 0.1521, 0.517, 0.0074], ["Cl", "6h", 0.0581, 0.8099, 0.25]], "relaxed_in": "r²SCAN", "starting_structure": "a calculated one from the Materials Project"}, "values": {"formation_energy_with_its_atom_put_in_its_element_eV": 3.79, "the_same_with_no_atom_moved_eV": 5.27, "element_as": "O₂ molecules", "change_of_net_moment_without_4f_moments_muB": 2.0}, "ground_state": {"method": "r²SCAN", "program": "our DFT code", "energy_above_hull_meV_per_atom": 0, "magnetic_order_without_4f_moments": "none"}, "notes_on_the_results": {"notes": ["Relaxing moves the nearest atoms: 1 U by 0.14 Å outwards; 1 Pr by 0.23 Å outwards. The distances that shorten by 0.4 Å or more, to under 3.6 Å, are 2 O–O from 3.91 to 3.48 Å.", "The crystal's gap in r²SCAN is 1.72 eV, and the vacancy leaves 2.0 electrons in levels about 0.3 eV under the conduction band. Its empty levels lie down to about 0.1 eV under the conduction band. In so small a cell, the vacancy's energy can lie 0.5 eV from a lone one's.", "A learned potential (PET-OMat) gave DFT its first guess, and found no other low minimum by pushing the atoms around this vacancy. From the undistorted crystal, DFT reached the same energy.", "The remaining notes are on the crystal's structure and ground state.", "The ground state's band edges weren't searched for again with spin–orbit coupling, so its gap with that may be too wide."]}, "run_times": {"this_property": ["The learned potential PET-OMat, relaxations of a supercell with a vacancy (77 atoms, 1 defect position): 64 s on 16 vCPUs (AMD EPYC).", "Our DFT code, r²SCAN relaxation in a fixed cell, 5 runs (2×2×2 k-mesh): from 51 s (78 atoms, 6 steps) to 10 min (77 atoms, spin-polarised, 13 steps) on 16 vCPUs (Intel Xeon), summing to 20 min.", "Our DFT code, r²SCAN single point, 6 runs (77 atoms, spin-polarised): from 1.9 min (2×2×2 k-mesh) to 8.9 min (3×3×3 k-mesh) on 16 vCPUs (Intel Xeon), summing to 25 min.", "Our DFT code, r²SCAN single point, 2 runs (26 atoms): 22 s (24 k-points) and 35 s (81 k-points) on 4 vCPUs (Intel Xeon).", "Together these used 12 vCPU-hours.", "Its runs, timed or not, include those on the perfect crystal, but not any shared ones behind its element's energy."]}}